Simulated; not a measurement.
{"formula": "Na2Sc2Sb2O", "space_group": "I4/mmm", "property": "orbital make-up of the electronic states", "method": {"name": "r²SCAN, with Löwdin's projections of the states", "program": "our DFT code", "known_error": "In our tests on 61 crystals, our DFT code and VASP agreed within 0.05 eV on a centre and 1 point on a share nine times in ten, but another choice of orbitals often changes a share by 10 to 60% of itself, and typically moves a centre by 0.1 eV, or by 0.3 for an early metal's d and 0.7 for a metal's p."}, "notes": ["Our DFT code projects the states on free atoms' orbitals, made orthogonal by Löwdin's method, and our own script averages over energy, so counts and shares are approximate.", "A shell's centre is the mean energy of the middle 80% of its filled states, over all its element's atoms, and its marks are the means around their 10% and 90% points. Its count includes its share of the bonds, so a formally empty shell has one too.", "What a shell has below the lowest energy that is counted, as in the 2s bands of N, O and F, is left out, so its count can be short.", "Energies are from the Fermi level, and states are counted down to −12 eV, or −17 for Sb 5s. A shell may have gaps between its marks, so its centre is a mean and needn't be a level. Weight in a distant band can pull a mark far out, and the centre too.", "Densities of states are of both spins, and are converged to about 5%, except beside narrow peaks and in dips. Those at the Fermi level are averaged over about 0.1 eV, so beside a steep edge they take in its tail.", "The rest of the states lies in shells that aren't named, such as most elements' outer s, or in no orbital, as between the atoms. Most metals' empty p shells aren't projected on, so their neighbours' counts and shares take in part of that weight.", "The d shell of Sc is wide enough to take in part of the neighbours' states, so its weight in the filled states and at the Fermi level can be too high.", "These states are calculated without spin–orbit coupling, which would split Sb 5p."], "caution": "The crystal's structure or ground state is in some doubt; see the notes after the results.", "values": {"filled_shells": {"Sc 3d": {"electrons_per_atom": 1.6, "centre_eV": -2.71, "lower_mark_eV": -6.6, "upper_mark_eV": -0.8}, "Sb 5s": {"electrons_per_atom": 1.7, "centre_eV": -8.8, "lower_mark_eV": -9.3, "upper_mark_eV": -6.7}, "Sb 5p": {"electrons_per_atom": 4.3, "centre_eV": -1.78, "lower_mark_eV": -3.1, "upper_mark_eV": -0.7}, "O 2p": {"electrons_per_atom": 5.0, "centre_eV": -4.98, "lower_mark_eV": -5.8, "upper_mark_eV": -3.8}}, "states_at_the_fermi_level_per_eV_per_atom": 0.046, "mean_states_per_eV_per_atom_in_ranges_from_the_fermi_level": {"−1.5 to 0 eV": 0.44, "−0.3 to 0 eV": 0.067, "0 to 0.3 eV": 0.059, "0 to 1.5 eV": 0.28}, "shares_at_the_fermi_level_percent": {"Sb 5p": 64, "Sc 3d": 31, "O 2p": 3, "the rest": 2}, "states_at_the_fermi_level_per_eV_per_atom_of_its_element": {"Sc 3d": 0.05, "Sb 5s": 0.0, "Sb 5p": 0.1, "O 2p": 0.009}}, "structure": {"cell": {"a": 4.4, "c": 16.301}, "sites": [["Na", "4e", 0, 0, 0.1773], ["Sc", "4c", 0, 0.5, 0], ["Sb", "4e", 0, 0, 0.3752], ["O", "2a", 0, 0, 0]], "relaxed_in": "r²SCAN", "starting_structure": "a calculated one, made by putting other elements into a structure from the Materials Project or the Crystallography Open Database and relaxing it with the learned potential PET-OMat"}, "ground_state": {"method": "r²SCAN", "program": "our DFT code", "energy_above_hull_meV_per_atom": 20, "magnetic_order": "none"}, "notes_on_the_results": {"notes": ["Within 1.5 eV of the Fermi level the density of states, per eV and atom and averaged over about 0.1 eV, is highest (0.73) at the lower end of that range. Within 1.5 eV of the Fermi level it is lowest (0.038) at −0.05 eV.", "The remaining notes are on the crystal's structure and ground state.", "The ground state's bands, in r²SCAN, touch or overlap only slightly, and that functional can close a real gap."]}, "run_times": {"this_property": ["Our DFT code, r²SCAN single point with density of states (7 atoms, 9×9×9 k-mesh, 16×16×16 k-mesh for the density of states): 26 s on 16 vCPUs (Intel Xeon)."]}}